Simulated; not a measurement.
{"film": "MoSi2", "face": "tetragonal MoSi₂(112)", "precursor": "MoH2Cp2", "co_reactants": ["SiH3N(CH3)2"], "abbreviations": {"CpH": "cyclopentadiene, C5H6", "Cp": "cyclopentadienyl, C5H5"}, "about": "A calculated cycle of thermal atomic layer deposition (ALD), in growth on one face of the film itself, so it says nothing of nucleation on another material. Its values are calculated, and use a measurement only where they say so. The precursor and the process may never have been tried, and volatility wasn't calculated. * marks an adsorbed species, (g) a gas and (s) a solid. Formulas show which atoms are joined, and no multiple bonds.", "caveat": "In rev-vdW-DF2's tests of this slab with Cl, CO and an adatom, a finer k-mesh than the energies' moved an energy of adsorption by up to 0.02 eV (1.8%), a wider cell (where the site was the same) by 0.03 eV (2.3%), and more held layers by 0.09 eV (7.4%), where the percentages are of those energies' mean size. Its outer atoms shift off their symmetric places, in patterns that lie within 0.02 eV a cell of one another. The film is taken to be this form of the crystal, though it may grow in another, or be amorphous.", "series": ["Thermal ALD on tetragonal MoSi₂(112) with SiH3N(CH3)2, in which the metal's precursor changes", "Thermal ALD on tetragonal MoSi₂(112) from MoH2Cp2, in which the co-reactant changes", "Thermal ALD from MoH2Cp2 and SiH3N(CH3)2, in which the film or its face changes"], "conditions": "MoH2Cp2 at 10 Pa for 2 s, then SiH3N(CH3)2 at 100 Pa for 10 s, each followed by 5 s in vacuum.", "method": {"slab": "The slab was cut from the crystal at rev-vdW-DF2's lattice (a = 3.215, c = 7.867 Å), and is 8.3 Å thick, with its lowest 57% of atoms held and Si outermost. In rev-vdW-DF2 it had the lowest surface energy of 19 endings of 9 low-index faces that aren't polar, each in its smallest cell, at chemical potentials midway between those of the film's equilibria with its two neighbouring solids.", "dft": "Plane-wave PAW DFT in our DFT code. Each adsorbed fragment and each step was calculated alone on a slab about 11 to 14 Å wide. Learned potentials proposed poses and paths, and rev-vdW-DF2 gave the structures and the adsorbates' harmonic vibrations. r²SCAN+rVV10, optB88-vdW and RPBE are single points on those. optB88-vdW is close kin to rev-vdW-DF2, so their agreement shows little. RPBE has no dispersion, and can leave a molecule unbound on those structures, which acts as a false barrier to its landing, so its kinetics means little for bulky precursors.", "network": "The steps were listed by rule: the loss of each ligand, the scissions of small fragments, chosen transfers of H and of ligands, and the ways to volatile products. A step outside that list may be faster. A metal complex or silane that any of our cycles doses is taken only in the pose in which it lands, even where a step makes it on the face. Some have a form that is lower by 0.2 to about 2 eV, so such a step can be far too slow. A larger ligand breaks down only by the one or two routes that a rough search with the learned potential PET-MAD found easiest, and takes H in one order. That choice matters: for one Ru precursor, adding other cycles' carbon fragments cut the growth 7 to 600 times, and the precursor's own deposition thousands of times.", "rates": "Harmonic transition-state theory, on the adsorbates' own modes less a saddle's lowest, with those under 50 cm⁻¹ raised to that, and ideal gases with their full entropy. There's no tunnelling, and equivalent paths count once. Diffusion and a molecule's landing in its adsorbed state are assumed to have no barrier. An atom joins or leaves a solid, with no barrier, as a bare adatom. On a flat face a lone one usually lies well above the solid, so the last ligand may leave more easily at a real step or island. A metal atom can also do so with one of the face's O, as at a kink, and in a further run with one halogen. Either can give etching, which may or may not be real. Where DFT's layers of a compound film's own elements, or of Al or Zn, gather into islands, atoms also pass straight between those and the solids, which can speed etching as well as growth, though a step's values are a lone adatom's. Other atoms first have to leave theirs.", "simulation": "Our own mean-field rate equations, with 15 sites a nm² and nothing fitted to measurements, ran from the clean face for up to 100 cycles. Residues can go on building up for thousands, so even a growth that isn't marked as still changing may later fall, or stop. By-products never return, one with a metal, Si or B but no C or H leaves no faster than its vapour pressure in that functional allows (where it isn't also a reactant, and the calculated solids and 100 Pa of O2 can make it up; RPBE's is often many powers of ten above the others', and can give false etching), and the face keeps its structure. In a cycle, residues stay on top and block the face, and a solid that their chemical potentials favour is only noted. The precursor was also run by itself, on the steps that all its cycles on this face share, and once more with its metal's carbides, nitrides, oxides and phosphides free to grow and one atomic layer of the film within reach. Any carbon of its own can also become graphite, with no barrier, in a third such run, and in no other. In those three its own O, and its N except on a nitride, are crowded as its other fragments are. No other solid has a surface of its own, so the model can miss the growth of an oxide that ends a real window. The cycles ended sooner only where they repeated exactly, or were very slow to integrate. Any others are marked as still changing if their deposit varied by over 5% plus 0.005 atoms a nm² in the last 30, unless they swing. A swing's mean can depend on the time steps. The metal and each calculated compound of the film's two elements can grow, with no barrier to nucleation or to mixing, though a bare metal atom reaches a compound only through its pure solid, and one atomic layer of the earlier film can react in each cycle, or in the whole of a reactant's run by itself. Many windows rest on that depth. Si or B that nothing takes up stays adsorbed, so its dose limits itself by assumption. Bare foreign adatoms that are under 1e-20 a site name no solid, unless the face also holds islands of them, or bare carbon chains.", "crowding": "A fragment's binding weakens as in DFT's layers of it, or of one with the same two or more atoms other than H, and steeply beyond the densest, which a small cell can make too sharp for a large ligand. Any other, and NH3, is raised by the layer's spreading pressure times its van der Waals footprint, and if it's volatile by at most its binding. Any attraction in DFT's layers is left out, unless single atoms gather into islands. A gas with a calculated vapour pressure counts as volatile above 1e-4 Pa, a sharp switch that can itself start or stop the growth. Only this cycle's own layers lend their curves, so another cycle on this face may crowd the same fragment differently. A molecule that may lie on top of the layer takes almost no room, so one that evaporates slowly can pile up past a layer. A metal complex's saddle is raised as its reactants are, and any other by the mean of its two sides. There are no hydrogen bonds between unlike species, so NH3 and H2O are hindered too much. In 5678 of our rev-vdW-DF2 calculations of a fragment or a saddle in a layer of another, made after this rule was chosen, the mean rise was 0.52 eV, and 0.80 eV by this rule, whose mean error was 0.50 eV (77% of the rises' mean size). 40% of those layers were of O, CO, Cl or F, and 75% on pure metals. A full layer can jam, since a step's products need their whole size in it, which can give a false lack of growth. Growth can be very sensitive to those sizes: making one residue 7% smaller cut one cycle's a hundredfold, and giving fragments that differ only in H their own sizes, in place of one, moved some onsets by over 200 K, in several functionals alike. The model also assumes that H crowds only H, that bare metal atoms crowd only each other, that a co-reactant's own O, N, halogen, Si, B, Al or Zn species crowd only each other (but for O beside a halide or oxide precursor), and that all the rest crowd each other. In DFT's layers those groups do crowd each other. The assumption stands in for a real layer's defects and for reactions on top of it, so the groups' amounts can add up to more than a real face holds. One further run has a single group. Where a layer was calculated in two cells, and its lone fragment binds more strongly in the wider one than in the narrower, that gain is left out, as is any smaller repulsion."}, "checks_against_measurements": ["This model missed our pass mark against published processes (70% of each outcome right, and temperatures within 50 K, better than guessing their median and 75% in order). So did an earlier version, whose cases guided its changes. It ran at its own doses, on flat faces, and is fitted to no case, but wasn't built blind to any. Growth counted, self-limited or not, at any temperature that the paper tried, unless one foreign solid stayed favoured. The figures are rev-vdW-DF2's. Its new cases are too few for a pass. Of 6 processes that grew the metal, it grew it in 3, but all of those are just old cases with one more dose. In 6 that grew an oxide or a nitride, it grew no metal, but nothing else either. For 7 precursors, its temperatures of decomposition were a mean 219 K from the published ones (42% of the absolute temperature; +162 K with its sign), or 120 K (23%; +40 K) if their carbon can become graphite, against 85 K for guessing their median. Many of the published ones are only upper bounds, and one is disputed. On the old cases, which are no test of the changes, it grew the metal in 19 of the 24 that did (RPBE in 4, and rev-vdW-DF2 in 2 if every adsorbate crowds every other), and wrongly in 3 of the 11 that didn't. It was off by 78 K (16%; +58 K) in 18 lowest reported temperatures of growth, against 47 K for guessing, and by 267 K (50%; +255 K) in 8 of decomposition, or 126 K (24%; +37 K) with graphite, against 86 K. Temperatures outside 50 to 650 °C count as those ends, and without graphite 9 of the 15 precursors didn't decompose below 650 °C. Most of the processes that grew the metal burn the ligands of Ru, Rh or Ir, and none confirms the model's growth from a chloride, or of a silicide or an aluminide.", "Against the tabulated enthalpies of 26 whole reactions of 12 precursors (halides, carbonyls and RuO₄), for each molecule of precursor, the mean absolute error was 1.57 eV (47% of the mean size) in rev-vdW-DF2, 1.59 (47%) in r²SCAN+rVV10, 1.94 (57%) in optB88-vdW and 1.76 (52%) in RPBE. Every one was too far uphill in every method, so the methods' spread doesn't show this error. VASP repeated three of them in all but RPBE, and was a further 0.05 to 0.36 eV uphill (2% to 13% of the error). In rev-vdW-DF2, 93 differences between them of over 0.3 eV (5.1 on average) were 15% off, and 95% had the right sign. So rev-vdW-DF2 missed our pass mark (0.5 eV and 15%). For 3 that burn two precursors' ligands, the mean absolute error was 5.53 eV (8.9% of the mean size) in rev-vdW-DF2, 4.46 (7.1%) in r²SCAN+rVV10, 5.67 (9.1%) in optB88-vdW and 4.88 (7.8%) in RPBE. So rev-vdW-DF2 missed our pass mark (the same).", "Against 15 barriers of small molecules on Ru, Rh, Ir and NiAl, derived from measurements (three are those of functionals that match molecular beams, one of them RPBE), the mean absolute error was 0.41 eV (46% of the mean size) in rev-vdW-DF2, 0.50 (55%) in r²SCAN+rVV10, 0.35 (39%) in optB88-vdW and 0.16 (18%) in RPBE. On average rev-vdW-DF2 put the 7 from the gas 0.56 eV (77%) too low, the 5 splittings on the surface 0.29 eV (31%) too low and the 3 recombinations 0.28 eV (22%) too high. In rev-vdW-DF2, 29 differences between them of over 0.2 eV (0.87 on average) were 58% off, and 86% had the right sign. So rev-vdW-DF2 missed our pass mark (0.2 eV and 25%, with differences under 50% off and 85% right in sign). RPBE met it. Trends between faces are barely tested. No measured case had a halogen, a precursor or a large ligand, or was on Mo or a silicide.", "Against 9 binding energies of H, O and small molecules on Ru, Rh and Ir, derived from measurements, the mean absolute error was 0.33 eV (29% of the mean size) in rev-vdW-DF2, 0.49 (43%) in r²SCAN+rVV10, 0.33 (29%) in optB88-vdW and 0.29 (25%) in RPBE. In rev-vdW-DF2, all of them were too strong. RPBE's error is mostly that of NH₃ and two alkanes, which it binds too weakly or not at all. In rev-vdW-DF2, 7 differences between them of over 0.2 eV (0.61 on average) were 25% off, and 100% had the right sign. So rev-vdW-DF2 missed our pass mark (0.2 eV and 25%, with differences under 50% off and 85% right in sign). Trends between faces are barely tested. No measured case had a halogen, a precursor or a large ligand, or was on Mo or a compound."], "this_network": {"fragments": 83, "steps": {"with a saddle": 121, "with no saddle on their lowest proposed path": 4, "with an estimated top": 3}, "layers": 17}, "how_steps_are_given": "Each functional's list is the reaction energy and the barrier (electronic, in eV), and log10 of the rate constant per second at 200, 300 and 400 °C. All are for the bare face, and count from reactants that lie apart, so crowding changes them. A rate is the constant times each reactant's coverage, and a landing's is for one site at its dose's pressure. The bonds and the prefactor are rev-vdW-DF2's, and the prefactor goes with the electronic barrier at 300 °C. The lists of fastest steps rank only scissions, chosen transfers and desorption, and not additions or most other reverse steps, which may be faster.", "cycle": {"simulation": "rev-vdW-DF2's at 650 °C", "outcome": "self-limited growth, with solid SiC favoured", "its last cycle's balance for each Mo atom, to two figures, without traces but with side reactions, which an endless supply of gas can make huge": "MoH2Cp2(g) + 2 SiH3N(CH3)2(g) → MoSi2(s) + 0.69 CpH(g) + 1.9 CH3NCH2(g) + 3.3 C2H2(g) + 0.09 HCN(g) + 4.8 H2(g)", "route": "One closed route along that cycle's net flows, for one unit of MoSi2. Others run beside it, so its net reaction needn't be the balance.", "net": {"reaction": "MoH2Cp2(g) + 2 SiH3N(CH3)2(g) → MoSi2(s) + 2 CH3NCH2(g) + 5 C2H2(g) + 5 H2(g)", "electronic energy, and free energy at 200, 300 and 400 °C with each gas at 1 bar, in eV": {"rev-vdW-DF2": [11.89, 4.76, 3.47, 2.17], "r²SCAN+rVV10": [12.81, 5.68, 4.39, 3.09], "optB88-vdW": [11.94, 4.81, 3.52, 2.22], "RPBE": [10.54, 3.41, 2.13, 0.82]}, "agreement": "The functionals agree on the sign at 300 °C, where they differ by up to 2.26 eV, or 67% of its mean size.", "by_other_methods": {"about": "Enthalpy at 298 K, partly from measurement. The gases and the solid's free atoms are in each method, in Gaussians, with rev-vdW-DF2's vibrations. The atoms condense by their elements' measured enthalpies of sublimation (CRC Handbook, 2000), and a compound forms from its elements in rev-vdW-DF2. It has no spin–orbit coupling, whose lowering of a heavy atom would put deposition further downhill. No rate or simulation uses it. Against the tabulated enthalpies of 12 reductions of gaseous halides and oxides by H₂, the mean absolute error was 0.46 eV (20% of the mean size) in ωB97M-V, 0.55 (23%) in ωB97M(2) and 0.35 (15%) in CCSD(T). So ωB97M-V missed our pass mark (0.5 eV and 15%). On the 26 reactions by which the slabs' methods were checked, the mean absolute error was 0.72 eV (21% of the mean size) in ωB97M-V, 0.85 (25%) in ωB97M(2) and 0.32 (9.4%) in CCSD(T). On the 3 that burn ligands, the mean absolute error was 1.68 eV (2.7% of the mean size) in ωB97M-V, 1.68 (2.7%) in ωB97M(2) and 0.32 (2.1%) in CCSD(T) (on the 1 that gave a value). No scored case had Rh or Ir.", "enthalpy_at_25_°C_eV": {"CCSD(T)": 9.8, "ωB97M-V": 10.27, "ωB97M(2)": 10.66}}}, "doses": [{"dose": "MoH2Cp2", "sum": "MoH2Cp2(g) → Mo(cyclo[CCHCHCHCH])* + 5/2 C2H2(g) + 3/2 H2(g)", "steps": [{"step": "MoH2Cp2(g) → MoH2Cp2*", "rev-vdW-DF2": [-1.34, 0.0, 3.7, 3.7, 3.7], "r²SCAN+rVV10": [-1.46, 0.0, 3.7, 3.7, 3.7], "optB88-vdW": [-1.41, 0.0, 3.7, 3.7, 3.7], "RPBE": [-0.1, 0.0, -0.4, -0.4, -0.3]}, {"step": "MoH2Cp2* → MoHCp2* + H*", "rev-vdW-DF2": [-0.91, 0.37, 9.5, 10.1, 10.6], "r²SCAN+rVV10": [-1.05, 0.4, 9.2, 9.9, 10.3], "optB88-vdW": [-0.89, 0.42, 9.0, 9.7, 10.2], "RPBE": [-0.46, 0.55, 7.6, 8.5, 9.2], "bonds_at_the_saddle": "Mo–H 2.12 Å", "log10_prefactor": 13.4}, {"step": "MoHCp2* → MoCp2* + H*", "rev-vdW-DF2": [-0.37, 0.35, 10.4, 11.0, 11.5], "r²SCAN+rVV10": [-0.46, 0.35, 10.4, 11.0, 11.4], "optB88-vdW": [-0.42, 0.36, 10.3, 11.0, 11.4], "RPBE": [-0.48, 0.31, 10.8, 11.4, 11.8], "bonds_at_the_saddle": "Mo–H 2.54 Å", "log10_prefactor": 14.1}, {"step": "MoCp2* → Mo(Cp)* + (Cp)*", "rev-vdW-DF2": [-1.89, 0.35, 9.7, 10.3, 10.8], "r²SCAN+rVV10": [-1.99, 0.41, 9.1, 9.8, 10.3], "optB88-vdW": [-1.82, 0.35, 9.7, 10.4, 10.8], "RPBE": [-2.09, 0.25, 10.8, 11.2, 11.5], "bonds_at_the_saddle": "Mo–C 2.69 Å", "log10_prefactor": 13.4}, {"step": "Mo(Cp)* → Mo(cyclo[CCHCHCHCH])* + H*", "rev-vdW-DF2": [0.13, 2.1, -8.1, -4.4, -1.9], "r²SCAN+rVV10": [0.09, 2.23, -9.4, -5.6, -2.8], "optB88-vdW": [0.12, 2.16, -8.7, -5.0, -2.3], "RPBE": [0.18, 2.22, -9.4, -5.5, -2.8], "bonds_at_the_saddle": "C–H 1.75 Å", "log10_prefactor": 14.0}, {"step": "(Cp)* → cyclo[CCHCHCHCH]* + H*", "rev-vdW-DF2": [-0.09, 1.48, -0.1, 2.4, 4.2], "r²SCAN+rVV10": [-0.15, 1.57, -1.1, 1.6, 3.5], "optB88-vdW": [-0.03, 1.52, -0.5, 2.1, 3.9], "RPBE": [0.04, 1.42, 0.5, 2.9, 4.6], "bonds_at_the_saddle": "C–H 1.54 Å", "log10_prefactor": 15.5}, {"step": "cyclo[CCHCHCHCH]* → CHCHCHCHC*", "rev-vdW-DF2": [-0.31, 0.82, 4.7, 6.1, 7.2], "r²SCAN+rVV10": [-0.44, 0.77, 5.2, 6.6, 7.5], "optB88-vdW": [-0.37, 0.81, 4.8, 6.2, 7.2], "RPBE": [-0.12, 0.84, 4.5, 5.9, 7.0], "bonds_at_the_saddle": "C–C 2.12 Å", "log10_prefactor": 13.4}, {"step": "CHCHCHCHC* → CHCHCHCH* + C*", "rev-vdW-DF2": [1.33, 2.41, -11.2, -6.8, -3.6], "r²SCAN+rVV10": [1.43, 2.61, -13.4, -8.5, -5.1], "optB88-vdW": [1.28, 2.3, -10.0, -5.8, -2.8], "RPBE": [1.16, 2.25, -9.6, -5.4, -2.4], "bonds_at_the_saddle": "C–C 2.89 Å", "log10_prefactor": 14.4}, {"step": "CHCHCHCH* → CHCHCHC* + H*", "rev-vdW-DF2": [-0.33, 0.84, 5.6, 7.0, 7.9], "r²SCAN+rVV10": [-0.37, 0.98, 4.1, 5.8, 6.9], "optB88-vdW": [-0.36, 0.86, 5.4, 6.8, 7.8], "RPBE": [-0.28, 0.81, 6.0, 7.3, 8.2], "bonds_at_the_saddle": "C–H 1.52 Å", "log10_prefactor": 14.4}, {"step": "CHCHCHC* → CHCHCH* + C*", "rev-vdW-DF2": [1.12, 1.88, -6.5, -3.1, -0.7], "r²SCAN+rVV10": [1.16, 1.95, -7.2, -3.6, -1.1], "optB88-vdW": [1.08, 1.92, -6.8, -3.4, -0.9], "RPBE": [1.09, 1.98, -7.5, -3.9, -1.4], "bonds_at_the_saddle": "C–C 2.07 Å", "log10_prefactor": 13.5}, {"step": "CHCHCH* → C2H2* + CH*", "rev-vdW-DF2": [-0.21, 1.11, 1.6, 3.6, 5.0], "r²SCAN+rVV10": [-0.33, 1.17, 1.0, 3.1, 4.5], "optB88-vdW": [-0.18, 1.17, 1.0, 3.1, 4.6], "RPBE": [0.01, 1.26, 0.1, 2.3, 3.9], "bonds_at_the_saddle": "C–C 1.83 Å", "log10_prefactor": 13.4}, {"step": "CH* + C* → CHC*", "rev-vdW-DF2": [-0.61, 1.48, -2.4, 0.4, 2.3], "r²SCAN+rVV10": [-0.64, 1.64, -4.1, -1.1, 1.1], "optB88-vdW": [-0.55, 1.5, -2.6, 0.1, 2.1], "RPBE": [-0.65, 1.5, -2.6, 0.1, 2.1], "bonds_at_the_saddle": "C–C 1.85 Å", "log10_prefactor": 13.3}, {"step": "2 C* → C2*", "times": "1/2", "rev-vdW-DF2": [-0.5, 1.51, -2.4, 0.4, 2.3], "r²SCAN+rVV10": [-0.55, 1.57, -3.0, -0.2, 1.9], "optB88-vdW": [-0.42, 1.55, -2.9, 0.0, 2.0], "RPBE": [-0.57, 1.51, -2.4, 0.3, 2.3], "bonds_at_the_saddle": "C–C 1.92 Å", "log10_prefactor": 13.6}, {"step": "C2* + H* → CHC*", "times": "1/2", "rev-vdW-DF2": [-1.06, 1.01, 2.7, 4.5, 5.7], "r²SCAN+rVV10": [-1.11, 1.16, 1.0, 3.1, 4.6], "optB88-vdW": [-1.02, 1.01, 2.6, 4.5, 5.7], "RPBE": [-1.02, 1.08, 1.9, 3.8, 5.2], "bonds_at_the_saddle": "C–H 1.87 Å", "log10_prefactor": 13.3}, {"step": "CHC* + H* → C2H2*", "times": "3/2", "rev-vdW-DF2": [0.24, 1.21, 0.7, 2.9, 4.5], "r²SCAN+rVV10": [0.24, 1.29, -0.1, 2.3, 3.9], "optB88-vdW": [0.28, 1.27, 0.1, 2.4, 4.1], "RPBE": [0.26, 1.24, 0.5, 2.7, 4.3], "bonds_at_the_saddle": "C–H 1.77 Å", "log10_prefactor": 13.6}, {"step": "C2H2* → C2H2(g)", "times": "5/2", "rev-vdW-DF2": [2.32, 2.32, -6.7, -2.5, 0.4], "r²SCAN+rVV10": [2.58, 2.58, -9.5, -4.8, -1.5], "optB88-vdW": [2.24, 2.24, -5.8, -1.8, 1.1], "RPBE": [1.64, 1.64, 0.5, 3.5, 5.5], "log10_prefactor": 17.9}, {"step": "2 H* → H2*", "times": "3/2", "rev-vdW-DF2": [0.98, 1.68, -3.9, -0.9, 1.2], "r²SCAN+rVV10": [1.19, 1.86, -5.8, -2.5, -0.1], "optB88-vdW": [1.0, 1.76, -4.7, -1.6, 0.6], "RPBE": [0.97, 1.75, -4.6, -1.5, 0.7], "bonds_at_the_saddle": "H–H 0.95 Å", "log10_prefactor": 13.8}, {"step": "H2* → H2(g)", "times": "3/2", "rev-vdW-DF2": [0.06, 0.06, 11.5, 11.4, 11.4], "r²SCAN+rVV10": [0.06, 0.06, 11.5, 11.5, 11.4], "optB88-vdW": [0.08, 0.08, 11.3, 11.3, 11.2], "RPBE": [-0.02, 0.0, 12.3, 12.1, 12.0], "log10_prefactor": 12.0}]}, {"dose": "SiH3N(CH3)2", "sum": "Mo(cyclo[CCHCHCHCH])* + 2 SiH3N(CH3)2(g) → MoSi2(s) + 2 CH3NCH2(g) + 5/2 C2H2(g) + 7/2 H2(g)", "steps": [{"step": "Mo(cyclo[CCHCHCHCH])* → Mo* + cyclo[CCHCHCHCH]*", "rev-vdW-DF2": [2.08, 3.1, -18.3, -12.6, -8.6], "r²SCAN+rVV10": [2.21, 3.34, -20.9, -14.7, -10.4], "optB88-vdW": [2.04, 2.93, -16.5, -11.1, -7.3], "RPBE": [2.17, 2.85, -15.6, -10.4, -6.7], "bonds_at_the_saddle": "Mo–C 3.40 Å", "log10_prefactor": 14.7}, {"step": "SiH3N(CH3)2(g) → SiH3N(CH3)2*", "times": "2", "rev-vdW-DF2": [-1.28, 0.0, 5.0, 4.9, 4.9], "r²SCAN+rVV10": [-1.38, 0.0, 5.0, 4.9, 4.9], "optB88-vdW": [-1.3, 0.0, 5.0, 4.9, 4.9], "RPBE": [-0.22, 0.0, 1.4, 1.3, 1.2]}, {"step": "SiH3N(CH3)2* → N(CH3)2* + SiH3*", "times": "2", "rev-vdW-DF2": [-0.49, 0.44, 8.1, 8.9, 9.4], "r²SCAN+rVV10": [-0.54, 0.5, 7.5, 8.3, 8.9], "optB88-vdW": [-0.54, 0.47, 7.8, 8.6, 9.1], "RPBE": [-0.9, 0.41, 8.4, 9.1, 9.6], "bonds_at_the_saddle": "N–Si 2.39 Å", "log10_prefactor": 12.8}, {"step": "cyclo[CCHCHCHCH]* → CHCHCHCHC*", "values": "as above"}, {"step": "CHCHCHCHC* → CHCHCHCH* + C*", "values": "as above"}, {"step": "CHCHCHCH* → CHCHCHC* + H*", "values": "as above"}, {"step": "CHCHCHC* → CHCHCH* + C*", "values": "as above"}, {"step": "N(CH3)2* → CH3NCH2* + H*", "times": "2", "rev-vdW-DF2": [0.32, 1.15, 1.5, 3.4, 4.7], "r²SCAN+rVV10": [0.26, 1.2, 0.9, 2.9, 4.3], "optB88-vdW": [0.31, 1.17, 1.2, 3.1, 4.5], "RPBE": [0.48, 1.32, -0.3, 1.9, 3.4], "bonds_at_the_saddle": "C–H 1.75 Å", "log10_prefactor": 13.5}, {"step": "CH3NCH2* → CH3NCH2(g)", "times": "2", "rev-vdW-DF2": [1.63, 1.63, 1.2, 4.1, 6.1], "r²SCAN+rVV10": [1.82, 1.82, -0.8, 2.5, 4.7], "optB88-vdW": [1.66, 1.66, 1.0, 3.9, 5.9], "RPBE": [0.84, 0.84, 9.7, 11.1, 12.0], "log10_prefactor": 18.5}, {"step": "CHCHCH* → C2H2* + CH*", "values": "as above"}, {"step": "SiH3* → SiH2* + H*", "times": "2", "rev-vdW-DF2": [-0.35, 0.28, 8.9, 9.3, 9.6], "r²SCAN+rVV10": [-0.47, 0.24, 9.2, 9.6, 9.9], "optB88-vdW": [-0.28, 0.4, 7.5, 8.2, 8.7], "RPBE": [-0.2, 0.49, 6.6, 7.4, 8.0], "bonds_at_the_saddle": "Si–H 1.99 Å", "log10_prefactor": 11.7}, {"step": "SiH2* → SiH* + H*", "times": "2", "rev-vdW-DF2": [-0.22, 0.57, 6.9, 7.9, 8.6], "r²SCAN+rVV10": [-0.29, 0.65, 6.1, 7.3, 8.1], "optB88-vdW": [-0.13, 0.63, 6.4, 7.4, 8.2], "RPBE": [-0.25, 0.64, 6.2, 7.3, 8.1], "bonds_at_the_saddle": "Si–H 2.00 Å", "log10_prefactor": 13.0}, {"step": "SiH* → Si* + H*", "times": "2", "rev-vdW-DF2": [-0.4, 0.44, 8.8, 9.6, 10.1], "r²SCAN+rVV10": [-0.34, 0.53, 7.9, 8.8, 9.5], "optB88-vdW": [-0.42, 0.46, 8.6, 9.4, 10.0], "RPBE": [-0.44, 0.44, 8.8, 9.6, 10.1], "bonds_at_the_saddle": "Si–H 1.57 Å", "log10_prefactor": 13.4}, {"step": "CH* + C* → CHC*", "values": "as above"}, {"step": "2 C* → C2*", "times": "1/2", "values": "as above"}, {"step": "C2* + H* → CHC*", "times": "1/2", "values": "as above"}, {"step": "CHC* + H* → C2H2*", "times": "3/2", "values": "as above"}, {"step": "C2H2* → C2H2(g)", "times": "5/2", "values": "as above"}, {"step": "2 H* → H2*", "times": "7/2", "values": "as above"}, {"step": "H2* → H2(g)", "times": "7/2", "values": "as above"}, {"step": "Mo* → Mo(s)", "reaction_energy_eV": {"rev-vdW-DF2": -0.7, "r²SCAN+rVV10": -0.64, "optB88-vdW": -0.71, "RPBE": -0.48}}, {"step": "1/2 Mo(s) + Si* → 1/2 MoSi2(s)", "times": "2", "reaction_energy_eV": {"rev-vdW-DF2": -0.72, "r²SCAN+rVV10": -0.85, "optB88-vdW": -0.66, "RPBE": -0.72}}]}]}, "competing_reactions": {"fastest_steps_of_each_reactant_and_ligand": {"MoH2Cp2*": [{"step": "MoH2Cp2* → MoHCp2* + H*", "values": "as above"}, {"step": "MoH2Cp2* → MoH2Cp2(g)", "rev-vdW-DF2": [1.34, 1.34, 3.9, 6.2, 7.8], "r²SCAN+rVV10": [1.46, 1.46, 2.6, 5.2, 6.9], "optB88-vdW": [1.41, 1.41, 3.2, 5.6, 7.3], "RPBE": [0.1, 0.1, 13.0, 13.1, 13.1], "log10_prefactor": 18.0}, {"step": "MoH2Cp2* + H* → MoHCp2* + H2*", "rev-vdW-DF2": [0.07, 0.94, 3.1, 4.8, 5.9], "r²SCAN+rVV10": [0.14, 1.11, 1.4, 3.3, 4.7], "optB88-vdW": [0.11, 0.96, 2.9, 4.6, 5.8], "RPBE": [0.51, 1.01, 2.4, 4.2, 5.4], "bonds_at_the_saddle": "Mo–H 2.13 Å, H–H 0.92 Å", "log10_prefactor": 13.1}], "SiH3N(CH3)2*": [{"step": "SiH3N(CH3)2* → N(CH3)2* + SiH3*", "values": "as above"}, {"step": "SiH3N(CH3)2* → SiH2N(CH3)2* + H*", "rev-vdW-DF2": [-0.98, 0.41, 8.1, 8.7, 9.2], "r²SCAN+rVV10": [-1.13, 0.48, 7.4, 8.1, 8.6], "optB88-vdW": [-0.9, 0.47, 7.5, 8.2, 8.7], "RPBE": [-0.94, 0.45, 7.7, 8.4, 8.9], "bonds_at_the_saddle": "Si–H 1.68 Å", "log10_prefactor": 12.3}, {"step": "SiH3N(CH3)2* → SiH3N(CH3)2(g)", "rev-vdW-DF2": [1.28, 1.28, 5.3, 7.4, 8.9], "r²SCAN+rVV10": [1.38, 1.38, 4.2, 6.6, 8.2], "optB88-vdW": [1.3, 1.3, 5.0, 7.2, 8.7], "RPBE": [0.22, 0.22, 13.0, 13.1, 13.1], "log10_prefactor": 18.7}], "(Cp)*": [{"step": "(Cp)* → cyclo[CCHCHCHCH]* + H*", "values": "as above"}]}, "the_precursor_alone": {"about": "One dose and purge of the precursor on the clean face at 400 °C, in rev-vdW-DF2's simulation.", "gases_given_off_less_taken_up_per_nm2": {"MoH2Cp2(g)": -3.2, "CpH(g)": 3.2, "H2(g)": 1.7}, "left_on_each_nm2": {"Mo(Cp)*": 2.9, "Mo(cyclo[CCHCHCHCH])*": 0.28, "H*": 0.14}, "one_of_its_routes": "MoH2Cp2(g) → Mo(Cp)* + CpH(g) + 1/2 H2(g)", "steps": [{"step": "MoH2Cp2(g) → MoH2Cp2*", "values": "as above"}, {"step": "MoH2Cp2* → MoHCp2* + H*", "values": "as above"}, {"step": "MoHCp2* → MoCp2* + H*", "values": "as above"}, {"step": "MoCp2* → Mo(Cp)* + (Cp)*", "values": "as above"}, {"step": "(Cp)* + H* → CpH*", "rev-vdW-DF2": [-0.27, 0.92, 4.2, 5.9, 7.1], "r²SCAN+rVV10": [-0.23, 1.03, 3.1, 5.0, 6.3], "optB88-vdW": [-0.24, 0.97, 3.8, 5.5, 6.7], "RPBE": [-0.26, 0.83, 5.2, 6.7, 7.8], "bonds_at_the_saddle": "C–H 1.63 Å", "log10_prefactor": 14.0}, {"step": "CpH* → CpH(g)", "rev-vdW-DF2": [1.83, 1.83, -0.4, 2.9, 5.1], "r²SCAN+rVV10": [1.97, 1.97, -1.8, 1.7, 4.1], "optB88-vdW": [1.85, 1.85, -0.6, 2.7, 5.0], "RPBE": [0.84, 0.84, 10.2, 11.6, 12.5], "log10_prefactor": 19.0}, {"step": "2 H* → H2*", "times": "1/2", "values": "as above"}, {"step": "H2* → H2(g)", "times": "1/2", "values": "as above"}]}, "by_thermodynamics": {"about": "Each reactant's most favourable overall reaction by itself or with the film, whatever its rate, among the calculated solids and this network's gases, by rev-vdW-DF2's free energy at 300 °C.", "MoH2Cp2": {"reaction": "2 MoSi2(s) + MoH2Cp2(g) → 3 MoC(s) + 4 SiC(s) + 3 CH4(g)", "electronic energy, and free energy at 200, 300 and 400 °C with each gas at 1 bar, in eV": {"rev-vdW-DF2": [-5.44, -6.57, -6.76, -6.95], "r²SCAN+rVV10": [-5.77, -6.89, -7.08, -7.28], "optB88-vdW": [-6.06, -7.18, -7.37, -7.57], "RPBE": [-3.39, -4.51, -4.71, -4.9]}, "agreement": "The functionals agree on the sign at 300 °C, where they differ by up to 2.66 eV, or 41% of its mean size."}, "SiH3N(CH3)2": {"reaction": "SiH3N(CH3)2(g) → 1/4 Si3N4(s) + 1/4 SiC(s) + H2(g) + 7/4 CH4(g)", "electronic energy, and free energy at 200, 300 and 400 °C with each gas at 1 bar, in eV": {"rev-vdW-DF2": [-2.97, -3.84, -4.0, -4.16], "r²SCAN+rVV10": [-3.24, -4.11, -4.27, -4.43], "optB88-vdW": [-3.0, -3.87, -4.04, -4.19], "RPBE": [-2.63, -3.5, -3.66, -3.82]}, "agreement": "The functionals agree on the sign at 300 °C, where they differ by up to 0.61 eV, or 15% of its mean size."}}, "decomposition_in_the_gas": {"method": "Single points in Gaussian bases in our DFT code, on PBE0-D3(BJ) structures, for the single steps that a search with the learned potential OrbMol-v2 found likeliest. Saddles have transition-state theory's rates, and bonds that break without one a ceiling, from rejoining at every collision. The rates are for 10 Pa of the vapour in 100 Pa of N2, and are forward ones alone, so less is lost where the products rejoin. Surfaces, chains and routes of several steps aren't counted, and can be far faster. Against 5 measured rates of silanes' and aluminium alkyls' eliminations at high pressure, the rates were off by a mean factor of 18.1 in ωB97M-V, 19.8 in PBE0-D3(BJ) and 86.0 in r²SCAN-D4. As free-energy barriers, in ωB97M-V, 8 differences between them of over 0.2 eV (0.68 on average) were 29% off, and 100% had the right sign. So ωB97M-V missed our pass mark (tenfold, with differences under 50% off and 85% right in sign). No transition metal's rate was checked, nor the slowing at low pressure. These rates aren't in the simulation.", "MoH2Cp2": {"fastest_at_400_°C": "MoH2Cp2 → MoCp2 + H2", "doubts": ["Some of these results are doubtful; see the notes after them."], "log10 of a ceiling on the calculated channels' forward rate per second at 200, 300 and 400 °C": {"ωB97M-V": [-1.3, 1.6, 3.7], "PBE0-D3(BJ)": [-1.9, 1.2, 3.3], "r²SCAN-D4": [-2.4, 0.8, 3.0], "ωB97M(2)": [-4.0, -0.6, 1.8]}, "notes_on_the_results": {"doubts": ["The fastest channel, MoH2Cp2 → MoCp2 + H2, needs a change of spin, so its real rate may be lower by many powers of ten.", "CCSD(T)'s barrier of MoH2Cp2 → MoCp2 + H2 isn't given, as its restricted orbitals can't hold opposed spins."]}}, "SiH3N(CH3)2": {"fastest_at_400_°C": "SiH3N(CH3)2 → SiHN(CH3)2 + H2", "log10 of the calculated channels' forward rate per second at 200, 300 and 400 °C": {"ωB97M-V": [-14.8, -9.8, -6.3], "PBE0-D3(BJ)": [-13.4, -8.7, -5.3], "r²SCAN-D4": [-12.9, -8.3, -4.9], "ωB97M(2)": [-15.8, -10.6, -7.0], "CCSD(T)": [-15.0, -10.0, -6.5]}}}}, "simulated_growth": {"about": "Simulated every 25 °C. Growth is the metal's atoms a nm² in the last cycle, and counts from 0.15. It's unlimited, as in chemical vapour deposition, if it's over 30 or if a dose of the precursor by itself still deposits over a quarter as much after 200 to 1,900 s of it, on the shared steps, which lack any traps or routes that this cycle's add. That deposit may then still be changing, by tenfold or more. What one reactant deposits otherwise is named at about that share, and etching is a net loss of the metal. Such rates assume an endless supply of gas. Self-limited growth needn't be saturated, since the cycle may clear the residues that stop a reactant by itself. A window is where growth is self-limited, the metal's share of the deposit is within 9 at.% of the film's, the precursor doesn't go on depositing with its residues, and no foreign solid is named. One is named only if it's favoured at the end of every dose (in unlimited growth, of the precursor's), among the elements and the incomplete set of compounds, nearly all binary, that were calculated. The face also has to hold over one atom a nm² of each of its foreign elements, even if only in whole ligands, so a solid may be favoured within a window too. Of several, the one that gains most for each of its atoms is named, though another may be more stable. All four functionals put every checked deposition from a halide, a carbonyl or RuO4 too far uphill, by about half of its enthalpy's mean size, so a lack of growth, or etching, may be false even where they agree.", "doubt": "Any metal from the precursor by itself grows at this compound face's rates, though it would soon cover the face, so such growth may be false. The precursor's carbon has no sink in the model's main runs, so any that stays shuts the face, and limits the growth by assumption. A lack of deposition by the precursor alone, or a window's upper end, is therefore no sign that it's stable. In the other limit, if its carbon can also become graphite with no barrier, which may be too easy, the precursor alone still stops up to 650 °C in rev-vdW-DF2. Other residues, or fragments that don't reach bare C, can still shut the face, so that is no sign of stability either. Near or below the simulated amounts of Si*, DFT's layers rebuild the face or react, so their saturation is unsure, and a real face may go on reacting.", "rev-vdW-DF2": {"outcomes": {"50 to 200 °C": "no growth of MoSi2", "225 to 450 °C": "no growth of MoSi2, with solid SiC favoured", "475 to 525 °C": "no growth of MoSi2, with solid C favoured", "550 to 625 °C": "no growth of MoSi2, with solid SiC favoured", "650 °C": "self-limited growth, with solid SiC favoured"}, "°C": [100, 150, 200, 250, 300, 350, 400], "Mo in a cycle": [0, 0, 0, 0, 0, 0, 0], "Si in a cycle": [0, 0, 0, 0, 0, 0, 0], "Mo from the precursor alone, with no sink for its carbon": [0, 0, 0, 0, 0, 0, 0], "Mo from the precursor alone, if its residues can form solids, and its carbon graphite, with no barrier": [0, 0, 0, 0, 0, 0, 0], "C left in broken ligands by its first dose": [8.3, 2.8, 0.47, 0.051, 0.022, 0.15, 1.5], "at_400_°C_where_the_cycles_give_no_growth": {"left_on_each_nm2": {"Si*": 17, "Mo(cyclo[CCHCHCHCH])*": 3.2}, "most_limiting_step": "The face is still slowly filling with C, of which the doses remove less than they bring."}}, "r²SCAN+rVV10": {"outcomes": {"50 to 175 °C": "no growth of MoSi2", "200 to 225 °C": "no growth of MoSi2, with solid Si3N4 favoured", "250 °C": "no growth of MoSi2", "275 to 650 °C": "no growth of MoSi2, with solid SiC favoured"}, "°C": [100, 150, 200, 250, 300, 350, 400], "Mo in a cycle": [0, 0, 0, 0, 0, 0, 0], "Si in a cycle": [0.0062, 0, 0, 0, 0, 0, 0], "Mo from the precursor alone, with no sink for its carbon": [0, 0, 0, 0, 0, 0, 0], "Mo from the precursor alone, if its residues can form solids, and its carbon graphite, with no barrier": [0, 0, 0, 0, 0, 0, 0], "C left in broken ligands by its first dose": [11, 4.5, 1.0, 0.14, 0.017, 0.026, 0.23], "at_400_°C_where_the_cycles_give_no_growth": {"left_on_each_nm2": {"Si*": 17, "Mo(cyclo[CCHCHCHCH])*": 3.1, "Mo(Cp)*": 0.17}}}, "optB88-vdW": {"outcomes": {"50 to 200 °C": "no growth of MoSi2", "225 to 575 °C": "no growth of MoSi2, with solid SiC favoured", "600 °C": "self-limited growth, with solid SiC favoured", "625 to 650 °C": "self-limited growth, with solid SiC favoured; the precursor by itself deposits more if its residues can form MoC"}, "°C": [100, 150, 200, 250, 300, 350, 400], "Mo in a cycle": [0, 0, 0, 0, 0, 0, 0], "Si in a cycle": [0.0057, 0, 0, 0, 0, 0, 0], "Mo from the precursor alone, with no sink for its carbon": [0, 0, 0, 0, 0, 0, 0], "Mo from the precursor alone, if its residues can form solids, and its carbon graphite, with no barrier": [0, 0, 0, 0, 0, 0, 0], "C left in broken ligands by its first dose": [8.4, 3.2, 0.57, 0.034, 0.0064, 0.059, 0.6], "at_400_°C_where_the_cycles_give_no_growth": {"left_on_each_nm2": {"Si*": 17, "Mo(cyclo[CCHCHCHCH])*": 3.2}, "most_limiting_step": "Mo(cyclo[CCHCHCHCH])* → Mo* + cyclo[CCHCHCHCH]*, in the dose and purge of SiH3N(CH3)2. Its barrier on the bare face is 2.93 eV. Made ten times faster both ways, it raises the growth a few cycles later from 3.5e-06 to 3.5e-05, the most of 3 tried that pile up no residue. Over the last 20 of 200 more cycles the mean growth is 3.5e-05 with that haste, and 3.5e-06 without. It makes a bare adatom, which real growth may not need."}}, "RPBE": {"outcomes": {"50 to 400 °C": "no growth of MoSi2", "425 to 550 °C": "no growth of MoSi2, with solid SiC favoured", "575 to 650 °C": "no growth of MoSi2"}, "°C": [100, 150, 200, 250, 300, 350, 400], "Mo in a cycle": [0, 0, 0, 0, 0, 0, 0], "Si in a cycle": [0, 0, 0, 0, 0, 0, 0], "Mo from the precursor alone, with no sink for its carbon": [0, 0, 0, 0, 0, 0, 0], "Mo from the precursor alone, if its residues can form solids, and its carbon graphite, with no barrier": [0, 0, 0, 0, 0, 0, 0], "C left in broken ligands by its first dose": [0, 0, 0, 0, 0, 0, 0.0072], "at_400_°C_where_the_cycles_give_no_growth": {"left_on_each_nm2": {"Si*": 5.8, "Mo(cyclo[CCHCHCHCH])*": 0.12}, "most_limiting_step": "The face is still slowly filling with C, of which the doses remove less than they bring."}}, "rev-vdW-DF2, if every adsorbate crowds every other": {"50 to 200 °C": "no growth of MoSi2", "225 to 650 °C": "no growth of MoSi2, with solid SiC favoured"}}, "one_simulated_cycle": {"about": "Cycle 6 of rev-vdW-DF2's simulation at 650 °C, on each nm². Only the largest amounts are given.", "doses": [{"dose": "MoH2Cp2", "gases_given_off_less_taken_up": {"C2H2(g)": 0.51, "H2(g)": 0.34, "MoH2Cp2(g)": -0.32, "CpH(g)": 0.21}, "left_after_its_purge": {"Si*": 17, "Mo(cyclo[CCHCHCHCH])*": 3.1}, "change_in_solids": {"MoSi2(s)": 0.1}}, {"dose": "SiH3N(CH3)2", "gases_given_off_less_taken_up": {"H2(g)": 1.2, "SiH3N(CH3)2(g)": -0.64, "CH3NCH2(g)": 0.61, "C2H2(g)": 0.55, "HCN(g)": 0.029, "CpH(g)": 0.011}, "left_after_its_purge": {"Si*": 17, "Mo(cyclo[CCHCHCHCH])*": 2.9}, "change_in_solids": {"MoSi2(s)": 0.21}}]}, "simulated_window_up_to_400_°C": {"rev-vdW-DF2": "none", "r²SCAN+rVV10": "none", "optB88-vdW": "none", "RPBE": "none", "agreement": "No functional has one.", "rev-vdW-DF2, if every adsorbate crowds every other": "none"}}